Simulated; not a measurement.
{"formula": "SrLaY2Co", "space_group": "P4/mmm", "property": "Bader charges", "method": {"name": "r²SCAN, with Bader's analysis of the density", "program": "our DFT code", "known_error": "In our tests on over 100 crystals, our DFT code's and VASP's mean charges of an element differed by 0.01 e in the median, and by about 0.3 e at most, in perchlorates, where our DFT code's match a calculation with all the electrons."}, "notes": ["A Bader charge is not an oxidation state: in a salt it's usually smaller, and in an alloy it also counts how the atoms share the space.", "Our own script averages the atoms' charges, and gives any maximum of the density on a bond between two like atoms of a non-metal or metalloid to those atoms.", "Electrons between the atoms, as in an electride, count as an atom's unless the density has a maximum there.", "The remaining notes are on the crystal's structure and ground state.", "r²SCAN puts the magnetic metals Cr, Fe and Co too low in energy beside many of their compounds, so one that has been made can seem unstable, most of all where that element is among its competing phases."], "caution": "The crystal's structure or ground state is in some doubt; see the notes after the results.", "values": {"mean_charges_e": {"Sr": 0.95, "La": 0.59, "Y": 0.59, "Co": -2.72}, "mean_basin_volumes_Å3": {"Sr": 27.1, "La": 34.0, "Y": 33.3, "Co": 39.4}}, "structure": {"cell": {"a": 5.56, "c": 5.403}, "sites": [["Sr", "1a", 0, 0, 0], ["La", "1c", 0.5, 0.5, 0], ["Y", "2e", 0, 0.5, 0.5], ["Co", "1d", 0.5, 0.5, 0.5]], "relaxed_in": "r²SCAN", "starting_structure": "a calculated one from the Alexandria database"}, "ground_state": {"method": "r²SCAN", "program": "our DFT code", "energy_above_hull_meV_per_atom": 91, "magnetic_order": "antiferromagnetic"}, "notes_on_the_results": {"notes": ["The remaining notes are on the crystal's structure and ground state.", "Only some starts reach its moments, and DFT often gives such a metal moments that the real one lacks, so this one's may not be real."]}, "run_times": {"this_property": ["Our DFT code, r²SCAN single point with Bader charges, 2 runs (10 atoms, 294 k-points, spin-polarised): 17 to 23 s each on 16 vCPUs (AMD EPYC)."]}}